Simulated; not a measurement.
{"formula": "Ca6MgZn", "space_group": "I4/mmm", "property": "electric field gradients and quadrupole couplings", "method": {"name": "r²SCAN", "program": "dft", "known_error": "In our tests on 74 crystals, 83 quadrupole couplings of various elements lay typically 10% from the measured ones, and within 25% four times in five, though small ones can be far off."}, "notes": ["The gradients are for atoms at rest. Vzz is the tensor's principal value of largest size. A coupling is the size of eQVzz/h, for the isotope's tabulated quadrupole moment Q (Stone, IAEA, INDC(NDS)-0833, 2021). A site's number counts its element's sites in the structure's order."], "caution": "Some of these results are doubtful; see the notes after them.", "structure": {"cell": {"a": 5.455, "c": 19.016}, "sites": [["Ca", "4e", 0, 0, 0.2481], ["Ca", "8g", 0, 0.5, 0.0982], ["Mg", "2a", 0, 0, 0], ["Zn", "2b", 0, 0, 0.5]], "relaxed_in": "r²SCAN", "starting_structure": "a calculated one from the Alexandria database"}, "values": {"sites": {"Ca1": {"Vzz_1e21_V_per_m2": -0.27, "asymmetry": 0.0, "isotope": "43Ca", "quadrupole_coupling_size_MHz": 0.266, "highest_NQR_line_MHz": 0.057}, "Ca2": {"Vzz_1e21_V_per_m2": 0.07, "asymmetry": 0.15, "isotope": "43Ca", "quadrupole_coupling_size_MHz": 0.07, "highest_NQR_line_MHz": 0.015}, "Mg": {"Vzz_1e21_V_per_m2": -0.18, "asymmetry": 0.0, "isotope": "25Mg", "quadrupole_coupling_size_MHz": 0.86, "highest_NQR_line_MHz": 0.258}, "Zn": {"Vzz_1e21_V_per_m2": 1.13, "asymmetry": 0.0, "Vzz_axis": "along c", "isotope": "67Zn", "quadrupole_coupling_size_MHz": 3.34, "highest_NQR_line_MHz": 1.0}}}, "ground_state": {"method": "r²SCAN", "program": "dft", "energy_above_hull_meV_per_atom": 36, "magnetic_order": "none"}, "notes_on_the_results": {"notes": ["At Ca1, Ca2 and Mg, a coarser mesh of k-points may change the gradient by up to a quarter, or by 0.04 × 10²¹ V/m² where it is small."]}, "run_times": {"this_property": ["r²SCAN single point with electric field gradients (8 atoms, 1,728 k-points): 12 s on 16 vCPUs (AMD EPYC).", "r²SCAN single point with electric field gradients (8 atoms, 800 k-points): 21 s on 4 vCPUs (AMD EPYC).", "Together these used 4.6 vCPU-minutes."]}}